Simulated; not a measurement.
{"formula": "BaZr4N6", "space_group": "Cmcm", "property": "effective masses", "method": {"name": "r²SCAN without spin–orbit coupling or phonons, as the bare bands' conductivity masses, averaged over each edge's carriers at 300 K", "program": "The DFT code and BoltzTraP2 26.3.1", "known_error": "In our tests against HSE06 with spin–orbit coupling, r²SCAN's mean masses were 8% off for the electrons of 12 semiconductors and 13% off for the holes of nine, which were mostly too light."}, "notes": ["A carrier's mass is the harmonic mean over directions.", "The distance to the next band is the least at one k-point, among the states within 0.1 eV of the edge.", "Coordinates of k are in the reciprocal axes of the conventional cell."], "values": {"electron_mass_mₑ": 0.88, "electron_masses_by_direction_mₑ": {"along a": 0.42, "along c": 1.9, "along b": 2.2}, "electron_density_of_states_mass_mₑ": 1.2, "effective_density_of_conduction_states_at_300_K_per_cm3": 3.1e+19, "conduction_bottom_at": "zone-boundary point k = (0, 1, 0)", "distance_to_the_next_conduction_band_eV": 0.0, "hole_mass_mₑ": 1.5, "hole_masses_by_direction_mₑ": {"along a": 0.83, "along b": 1.9, "along c": 4.3}, "hole_density_of_states_mass_mₑ": 3.2, "effective_density_of_valence_states_at_300_K_per_cm3": 1.5e+20, "valence_top_at": "zone-boundary point k = (0, 1, 0)", "distance_to_the_next_valence_band_eV": 0.0}, "structure": {"cell": {"a": 3.27, "b": 10.889, "c": 17.207}, "sites": [["Ba", "4c", 0, 0.1518, 0.25], ["Zr", "8f", 0, 0.1011, 0.6363], ["Zr", "8f", 0, 0.3687, 0.5455], ["N", "4a", 0, 0, 0], ["N", "4c", 0, 0.8436, 0.25], ["N", "8f", 0, 0.2634, 0.0788], ["N", "8f", 0, 0.4761, 0.6439]], "relaxed_in": "r²SCAN", "starting_structure": "a calculated one from the Alexandria database"}, "ground_state": {"method": "r²SCAN", "program": "dft", "energy_above_hull_meV_per_atom": 13, "magnetic_order": "none"}, "notes_on_the_results": {"notes": ["The remaining notes are on the crystal's structure and ground state.", "At its size, the gap in r²SCAN is typically 20 to 40% too narrow, by our tests, and can be under half the real one."]}, "run_times": {"this_property": ["r²SCAN single point with band energies, 6 runs (22 atoms, 80 k-points): from 15 s (bands at 54 k-points) to 36 s (bands at 253 k-points) on 16 vCPUs (AMD EPYC), summing to 2.5 min.", "BoltzTraP2, band interpolation and Boltzmann transport (22 atoms, 6 bands, 663 irreducible k-points): 26 s on 4 vCPUs (AMD EPYC).", "Together these used 41 vCPU-minutes."]}}